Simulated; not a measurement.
{"formula": "Sr2PtCu", "space_group": "R3m", "property": "orbital make-up of the electronic states", "method": {"name": "r²SCAN+rVV10, with Löwdin's projections of the states", "program": "our DFT code", "known_error": "In our tests on 61 crystals, our DFT code and VASP agreed within 0.05 eV on a centre and 1 point on a share nine times in ten, but another choice of orbitals often changes a share by 10 to 60% of itself, and typically moves a centre by 0.1 eV, or by 0.3 for an early metal's d and 0.7 for a metal's p."}, "notes": ["Our DFT code projects the states on free atoms' orbitals, made orthogonal by Löwdin's method, and our own script averages over energy, so counts and shares are approximate.", "A shell's centre is the mean energy of the middle 80% of its filled states, over all its element's atoms, and its marks are the means around their 10% and 90% points. Its count includes its share of the bonds, so a formally empty shell has one too.", "Energies are from the Fermi level, and states are counted down to −12 eV. A shell may have gaps between its marks, so its centre is a mean and needn't be a level. Weight in a distant band can pull a mark far out, and the centre too.", "Densities of states are of both spins, and are converged to about 5%, except beside narrow peaks and in dips. Those at the Fermi level are averaged over about 0.1 eV, so beside a steep edge they take in its tail.", "The rest of the states lies in shells that aren't named, such as most elements' outer s, or in no orbital, as between the atoms. Most metals' empty p shells aren't projected on, so their neighbours' counts and shares take in part of that weight.", "The empty d shell of Sr is projected on for the shares, and not for the counts.", "The d shell of Sr is wide enough to take in part of the neighbours' states, so its weight at the Fermi level can be too high.", "These states are calculated without spin–orbit coupling, which would split Pt 5d."], "caution": "The crystal's structure or ground state is in some doubt; see the notes after the results.", "structure": {"cell": {"a": 4.34, "c": 23.147}, "sites": [["Sr", "3a", 0, 0, 0], ["Sr", "3a", 0, 0, 0.1671], ["Pt", "3a", 0, 0, 0.4166], ["Cu", "3a", 0, 0, 0.7504]], "relaxed_in": "r²SCAN+rVV10", "starting_structure": "a calculated one from the Alexandria database"}, "values": {"filled_shells": {"Pt 5d": {"electrons_per_atom": 9.5, "centre_eV": -3.12, "lower_mark_eV": -4.2, "upper_mark_eV": -1.6}, "Cu 3d": {"electrons_per_atom": 9.8, "centre_eV": -2.85, "lower_mark_eV": -4.0, "upper_mark_eV": -1.7}}, "states_at_the_fermi_level_per_eV_per_atom": 0.72, "mean_states_per_eV_per_atom_in_ranges_from_the_fermi_level": {"−1.5 to 0 eV": 0.49, "−0.3 to 0 eV": 0.63, "0 to 0.3 eV": 0.61, "0 to 1.5 eV": 0.73}, "shares_at_the_fermi_level_percent": {"Sr 4d": 47, "Pt 5d": 11, "Cu 3d": 6, "the rest": 36}, "states_at_the_fermi_level_per_eV_per_atom_of_its_element": {"Sr 4d": 0.67, "Pt 5d": 0.33, "Cu 3d": 0.16}}, "ground_state": {"method": "r²SCAN+rVV10", "program": "our DFT code", "energy_above_hull_meV_per_atom": 36, "magnetic_order": "none"}, "notes_on_the_results": {"notes": ["Within 1.5 eV of the Fermi level the density of states, per eV and atom and averaged over about 0.1 eV, is highest (1.10) at +1.10 eV. Within 1.5 eV of the Fermi level it is lowest (0.10) at −0.50 eV.", "The remaining notes are on the crystal's structure and ground state.", "Another structure of this formula, one from OQMD in space group P2_1/m, lies 30 meV per atom below the crystal."]}, "run_times": {"this_property": ["Our DFT code, r²SCAN+rVV10 single point with density of states, 2 runs (4 atoms, 10×10×10 k-mesh, 18×18×18 k-mesh for the density of states): 21 to 27 s each on 16 vCPUs (AMD EPYC).", "Of these, the runs added for the analysis of the shells (methods run: r²SCAN+rVV10) used 7.2 vCPU-minutes.", "Of these, the runs added for the analysis of the Fermi level (methods run: r²SCAN+rVV10) used 5.6 vCPU-minutes.", "A calculation may also rest on runs that weren't added for it."]}}